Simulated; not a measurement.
{"material": "A free film of monoclinic (P2₁/c) Hf0.5Zr0.5O2 with (-111) faces, 6 layers of cations thick, at its crystal's own lattice, bare, doped with 1 × (1 Ca for Hf and 1 O vacancy) in the cell", "series": ["A free film of monoclinic (P2₁/c) Hf0.5Zr0.5O2 with (-111) faces, 6 layers of cations thick, at its crystal's own lattice, bare, doped with 1 × (a dopant's neutral group) in the cell. What changes is the dopant.", "A free film of a compound in the phase monoclinic (P2₁/c) with (-111) faces, 6 layers of cations thick, at its crystal's own lattice, bare, doped with 1 × (1 Ca for the host's cation and 1 O vacancy) in the cell. What changes is the compound.", "A free film of Hf0.5Zr0.5O2, 6 layers of cations thick, with 4 in each, at its crystal's own lattice, doped with 1 × (1 Ca for Hf and 1 O vacancy) in the cell. What changes is the phase and its face."], "method": "Plane-wave PAW DFT in VASP 6.6.1, with static nuclei and a 600 eV cutoff, on a neutral periodic film of Zr12Hf11CaO47 with 14 Å of vacuum and a dipole correction. It was cut from the crystal's r²SCAN+rVV10 structure (indexed on a cell of 5.107, 5.209 and 5.268 Å at 90.0°, 99.2° and 90.0°), with a face of 6.726 × 7.295 Å at 63.6°. Hf and Zr fill alternate planes, which cross the film. Energies are on a 1×2 k-mesh that is shifted off Γ. Levels are on a 2×2 one with Γ, which can miss a band's edge, and so are HSE06's energies, as differences from r²SCAN+rVV10's. One-shot HSE06 is HSE06's energy and levels on r²SCAN+rVV10's orbitals, without self-consistency. There is no vibrational energy, substrate or electrode. The cell has 24 cation sites, 4 in each layer, so the dopants aren't dilute. At each depth the learned potential PET-MAD, with an electrostatic term of ours, searched their sites and surroundings, from the undoped film's r²SCAN+rVV10 structure. The dopants stay in the named layers of cations, or for an anion beside them, and anything that only balances their charge may lie about a layer further. The middle is only 2 layers under a face's, so it isn't the bulk. It is both central layers, which dopants may share, so the sign of the vacuum's step there can depend on which the search took. A dopant may also take a Zr's place, and that Zr then takes a nearby Hf's in its layer. r²SCAN+rVV10 relaxed the lowest few, with every atom free and steps from PET-MAD, and the other functionals' values are single points on the lowest that keeps the phase, or failing that the lowest. For the solution energy the undoped film takes up 1 cation of rock-salt CaO and gives off 1 cation of monoclinic HfO2. By our own mark, a doped film keeps its phase if the bonds of the half of its cations that lie furthest from the dopants are, as vectors, within 0.16 Å of the undoped film's on average.", "known_errors": ["r²SCAN+rVV10's segregation energies, against 4 estimated from annealed surfaces (Y in ZrO2 and Al2O3, Ca in MgO and Mg in Al2O3): 143% off on average (our mark is 50%), and 3 are too large in size; 4 of 4 have the right sign. This missed our marks. Their trends across dopants, and the solution energies, are unchecked.", "The crystals' ionisation energies in HSE06, one-shot or self-consistent, against 9 from photoemission on oxides and GaN: 7% off on average (our mark is 10%), and 3 are too large in size; the changes between them are 71% off (mark 50%), and 24 of 27 go the right way. This missed our marks.", "A search with twice the effort, from another seed, found a lower form, by over 0.05 eV a cell, in 3 of 35 of the dopants' depths that keep their phase. The largest gain was 1.05 eV a cell, or 70% of their mean solution energy.", "In PBEsol, Quantum ESPRESSO's energies for each area differ from VASP's by 1.1% on average, in 82 of our bare films.", "On average over the 306 of our bare Hf0.5Zr0.5O2 films that had both, one-shot HSE06 differs from self-consistent HSE06 by 0.2% in the energy for each area, +0.05 eV (+0.6%) in the ionisation energy and +0.13 eV (+2.4%) in the gap.", "A dopant's own empty level may be further off. One-shot gaps are wider than self-consistent ones by 10% in TiO2, 32% in CeO2, and within 5% of them in our other compounds that had both.", "A doped film often has several nearly tied forms, and which is lowest can change the vacuum's step by 1 eV, or as much as its whole size."], "doubts": ["Some of these results are doubtful; see the notes after them."], "thickness_at_the_crystal's_density_nm": 1.89, "segregation_energy_eV_per_Ca": {"about": "The film's energy with the dopants there, over that with them in its middle.", "in the top layer": {"r²SCAN+rVV10": -2.195, "r²SCAN": -2.089, "PBEsol": -2.022, "LDA": -2.144, "one-shot HSE06": -2.056, "methods_agree_on_the_sign": "yes"}, "in the second layer": {"r²SCAN+rVV10": -1.001, "r²SCAN": -0.913, "PBEsol": -0.901, "LDA": -1.074, "one-shot HSE06": -0.897, "methods_agree_on_the_sign": "yes"}}, "about_the_edges": "Against the vacuum beside each face. The film's own edges are its last filled and first empty levels, wherever in the film they lie.", "the_undoped_film's_own_edges_eV": {"r²SCAN+rVV10": {"top": {"ionisation_energy": 6.82, "electron_affinity": 2.87}, "bottom": {"ionisation_energy": 6.84, "electron_affinity": 2.89}, "gap": 3.95}, "one-shot HSE06": {"top": {"ionisation_energy": 7.57, "electron_affinity": 2.43}, "bottom": {"ionisation_energy": 7.59, "electron_affinity": 2.44}, "gap": 5.15}}, "about_the_sites": "Coordinations are Hoppe's effective ones, with their weighted bond lengths, and charges are Bader's. A vacancy's place is the undoped film's O site that is left over when the others are paired with the doped film's anions. Those often move so that two or more sites share the vacancy, and another of them, a few Å away, could then as well have been given.", "with_the_dopants": {"in the top layer": {"search": "PET-MAD relaxed 575 starts, of which 0 left the phase, and r²SCAN+rVV10 relaxed 1. Of PET-MAD's starts, 3 came from the forms that like dopants or hosts take.", "r²SCAN+rVV10_change_in_the_bonds_far_from_them_A": 0.01, "that_change_in_each_layer_from_the_top_A": [0.42, 0.08, 0.02, 0.01, 0.01, 0.0], "solution_energy_eV_per_Ca": {"r²SCAN+rVV10": -0.612, "r²SCAN": -0.612, "PBEsol": -0.607, "LDA": -0.615, "one-shot HSE06": -0.667, "methods_agree_on_the_sign": "yes"}, "change_from_the_undoped_film_in_the_top's_vacuum_over_the_bottom's_eV": {"r²SCAN+rVV10": -0.84, "r²SCAN": -0.84, "PBEsol": -0.81, "LDA": -0.82}, "the_film's_own_edges_eV": {"r²SCAN+rVV10": {"top": {"ionisation_energy": 5.98, "electron_affinity": 2.04}, "bottom": {"ionisation_energy": 6.83, "electron_affinity": 2.89}, "gap": 3.94}, "one-shot HSE06": {"top": {"ionisation_energy": 6.74, "electron_affinity": 1.59}, "bottom": {"ionisation_energy": 7.58, "electron_affinity": 2.44}, "gap": 5.14}}, "r²SCAN+rVV10_sites": [{"what": "Ca", "depth_under_the_top_layer_A": -0.46, "coordination": 4.9, "bond_A": 2.305, "bader_charge_e": 1.61}, {"what": "O vacancy", "depth_under_the_top_layer_A": -1.23, "distances_to_those_before_A": [2.07]}]}, "in the second layer": {"search": "PET-MAD relaxed 706 starts, of which 0 left the phase, and r²SCAN+rVV10 relaxed 4. Of PET-MAD's starts, 8 came from the forms that like dopants or hosts take. The others ended +0.70, +0.71 and +0.78 eV from this one.", "r²SCAN+rVV10_change_in_the_bonds_far_from_them_A": 0.04, "that_change_in_each_layer_from_the_top_A": [0.81, 0.38, 0.14, 0.07, 0.03, 0.02], "solution_energy_eV_per_Ca": {"r²SCAN+rVV10": 0.582, "r²SCAN": 0.564, "PBEsol": 0.513, "LDA": 0.455, "one-shot HSE06": 0.492, "methods_agree_on_the_sign": "yes"}, "change_from_the_undoped_film_in_the_top's_vacuum_over_the_bottom's_eV": {"r²SCAN+rVV10": -0.72, "r²SCAN": -0.72, "PBEsol": -0.68, "LDA": -0.68}, "the_film's_own_edges_eV": {"r²SCAN+rVV10": {"top": {"ionisation_energy": 6.09, "electron_affinity": 2.33}, "bottom": {"ionisation_energy": 6.82, "electron_affinity": 3.07}, "gap": 3.76}, "one-shot HSE06": {"top": {"ionisation_energy": 6.84, "electron_affinity": 1.84}, "bottom": {"ionisation_energy": 7.58, "electron_affinity": 2.58}, "gap": 5.0}}, "r²SCAN+rVV10_sites": [{"what": "Ca", "depth_under_the_top_layer_A": 2.85, "coordination": 6.7, "bond_A": 2.321, "bader_charge_e": 1.58}, {"what": "O vacancy", "depth_under_the_top_layer_A": -0.44, "distances_to_those_before_A": [4.82]}]}, "in the middle": {"search": "PET-MAD relaxed 601 starts, of which 3 left the phase, and r²SCAN+rVV10 relaxed 3. Of PET-MAD's starts, 5 came from the forms that like dopants or hosts take. The others ended +0.04 and +0.05 eV from this one.", "r²SCAN+rVV10_change_in_the_bonds_far_from_them_A": 0.05, "that_change_in_each_layer_from_the_top_A": [0.12, 0.18, 0.46, 0.08, 0.02, 0.01], "solution_energy_eV_per_Ca": {"r²SCAN+rVV10": 1.583, "r²SCAN": 1.477, "PBEsol": 1.414, "LDA": 1.529, "one-shot HSE06": 1.389, "methods_agree_on_the_sign": "yes"}, "change_from_the_undoped_film_in_the_top's_vacuum_over_the_bottom's_eV": {"r²SCAN+rVV10": -0.12, "r²SCAN": -0.12, "PBEsol": -0.11, "LDA": -0.11}, "the_film's_own_edges_eV": {"r²SCAN+rVV10": {"top": {"ionisation_energy": 6.7, "electron_affinity": 3.28}, "bottom": {"ionisation_energy": 6.84, "electron_affinity": 3.42}, "gap": 3.43}, "one-shot HSE06": {"top": {"ionisation_energy": 7.46, "electron_affinity": 2.81}, "bottom": {"ionisation_energy": 7.6, "electron_affinity": 2.95}, "gap": 4.65}}, "r²SCAN+rVV10_sites": [{"what": "Ca", "depth_under_the_top_layer_A": 6.47, "coordination": 5.9, "bond_A": 2.284, "bader_charge_e": 1.58}, {"what": "O vacancy", "depth_under_the_top_layer_A": 6.12, "distances_to_those_before_A": [1.96]}]}}, "r²SCAN+rVV10_structure_with_the_dopants_in_the_top_layer": {"cell_A": [[6.726, 0.0, 0.0], [3.239, 6.537, 0.0], [0.0, 0.0, 31.9]], "fractional_positions": {"O": "0.8016 0.0065 0.7799; 0.3774 0.4766 0.7790; 0.0706 0.1844 0.7695; 0.7950 0.5576 0.7639; 0.4766 0.1768 0.7288; 0.0340 0.6961 0.7234; 0.4325 0.8102 0.7162; 0.7749 0.2563 0.6957; 0.1373 0.3613 0.6822; 0.7036 0.8921 0.6726; 0.3823 0.5319 0.6588; 0.1082 0.9111 0.6502; 0.7844 0.5588 0.6335; 0.3447 0.0822 0.6278; 0.7086 0.1970 0.6158; 0.0840 0.6083 0.5933; 0.4435 0.7329 0.5827; 0.0004 0.2573 0.5764; 0.6869 0.9026 0.5617; 0.4103 0.2780 0.5488; 0.0878 0.9281 0.5345; 0.6512 0.4495 0.5284; 0.0045 0.5714 0.5162; 0.3894 0.9740 0.4953; 0.7478 0.0999 0.4839; 0.3042 0.6252 0.4771; 0.9904 0.2702 0.4628; 0.7134 0.6447 0.4489; 0.3919 0.2952 0.4359; 0.9542 0.8175 0.4295; 0.3089 0.9403 0.4173; 0.6912 0.3424 0.3962; 0.0543 0.4657 0.3851; 0.6070 0.9942 0.3782; 0.2973 0.6362 0.3646; 0.0179 0.0140 0.3504; 0.7000 0.6633 0.3369; 0.2579 0.1872 0.3301; 0.6138 0.2985 0.3179; 0.0062 0.7054 0.2981; 0.3584 0.8401 0.2873; 0.9103 0.3661 0.2811; 0.5921 0.0071 0.2576; 0.3241 0.3678 0.2471; 0.0160 0.0404 0.2373; 0.5567 0.5498 0.2341; 0.9318 0.6795 0.2201", "Ca": "0.1885 0.8398 0.7676", "Zr": "0.7113 0.2987 0.7583; 0.7019 0.8470 0.7390; 0.0282 0.6704 0.6558; 0.9822 0.2213 0.6438; 0.3298 0.0394 0.5581; 0.2882 0.5906 0.5443; 0.6332 0.4075 0.4591; 0.5907 0.9573 0.4456; 0.9373 0.7766 0.3603; 0.8939 0.3287 0.3472; 0.2349 0.1440 0.2648; 0.1864 0.6943 0.2471", "Hf": "0.1591 0.3935 0.7483; 0.4995 0.2241 0.6647; 0.4599 0.7744 0.6535; 0.8024 0.5931 0.5663; 0.7634 0.1424 0.5527; 0.1083 0.9604 0.4671; 0.0662 0.5108 0.4540; 0.4112 0.3277 0.3689; 0.3747 0.8734 0.3541; 0.7227 0.6935 0.2656; 0.6753 0.2521 0.2566"}}, "notes_on_the_results": {"doubts": ["With the dopants in the second layer, the O vacancy has ended at or partly at the top face, so the values there include its own segregation."]}, "run_times": ["a crystal's r²SCAN+rVV10 relaxation in VASP, with steps from PET-MAD, 2 runs (12 atoms): 255 to 473 s each on 16 vCPUs (AMD EPYC).", "a search of the faces with the learned potential PET-MAD, 2 runs (72 atoms): 281 to 416 s each on 16 vCPUs (AMD EPYC, Intel Xeon).", "a film's r²SCAN+rVV10 relaxation in VASP, with steps from PET-MAD, 10 runs (71 to 72 atoms): 550 to 2,133 s each on 16 vCPUs (AMD EPYC, Intel Xeon).", "a search of the dopants' sites with the learned potential PET-MAD, 12 runs (71 atoms): 159 to 408 s each on 32 vCPUs (AMD EPYC, Intel Xeon).", "a search of the dopants' sites with the learned potential PET-MAD, 3 runs (71 atoms): 58 to 90 s each on 8 vCPUs (AMD EPYC).", "a film's single points in VASP, in r²SCAN+rVV10, r²SCAN, PBEsol and the LDA, with Bader's charges by critic2, 4 runs (71 to 72 atoms): 1,440 to 1,821 s each on 16 vCPUs (AMD EPYC, Intel Xeon).", "a film's one-shot HSE06 single point in VASP, after one in r²SCAN+rVV10, 4 runs (71 to 72 atoms): 943 to 1,492 s each on 32 vCPUs (AMD EPYC, Intel Xeon).", "a crystal's single points in VASP, in r²SCAN+rVV10, r²SCAN, PBEsol and the LDA, with Bader's charges by critic2, 2 runs (2 to 12 atoms): 56 to 233 s each on 8 vCPUs (AMD EPYC).", "a crystal's one-shot HSE06 single point in VASP, after one in r²SCAN+rVV10, 3 runs (2 to 12 atoms): 34 to 269 s each on 8 vCPUs (AMD EPYC).", "a crystal's r²SCAN+rVV10 relaxation in VASP, with steps from PET-MAD (2 atoms): 96 s on 8 vCPUs (AMD EPYC).", "a crystal's single points in VASP, in r²SCAN+rVV10, r²SCAN, PBEsol and the LDA, with Bader's charges by critic2 (12 atoms): 176 s on 16 vCPUs (AMD EPYC)."]}